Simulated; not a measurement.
{"formula": "Li8AuCd3", "space_group": "Cm", "property": "Bader charges", "method": {"name": "r²SCAN, with Bader's analysis of the density", "program": "our DFT code", "known_error": "In our tests on over 100 crystals, our DFT code's and VASP's mean charges of an element differed by 0.01 e in the median, and by about 0.3 e at most, in perchlorates, where our DFT code's match a calculation with all the electrons."}, "notes": ["Sites are numbered by element in the order of the structure's list, and are given only where an element's atoms differ by 0.05 e or more.", "A Bader charge is not an oxidation state: in a salt it's usually smaller, and in an alloy it also counts how the atoms share the space.", "Our own script averages the atoms' charges, and gives any maximum of the density on a bond between two like atoms of a non-metal or metalloid to those atoms.", "Electrons between the atoms, as in an electride, count as an atom's unless the density has a maximum there.", "The values leave out spin–orbit coupling."], "structure": {"cell": {"a": 8.277, "b": 8.486, "c": 6.306, "beta": 109.16}, "sites": [["Li", "2a", 0, 0, 0], ["Li", "2a", 0.1604, 0, 0.6408], ["Li", "2a", 0.4795, 0, 0.0043], ["Li", "2a", 0.6444, 0, 0.6605], ["Li", "4b", 0.0708, 0.2524, 0.3308], ["Li", "4b", 0.2419, 0.2415, 0.0119], ["Au", "2a", 0.3206, 0, 0.3211], ["Cd", "2a", 0.8189, 0, 0.3225], ["Cd", "4b", 0.4061, 0.2493, 0.6683]], "relaxed_in": "r²SCAN", "starting_structure": "a calculated one from the Alexandria database"}, "values": {"mean_charges_e": {"Li": 0.85, "Au": -2.15, "Cd": -1.54}, "charges_of_unlike_sites_e": {"Cd1": -1.61, "Cd2": -1.51}, "mean_basin_volumes_Å3": {"Li": 4.0, "Au": 45.3, "Cd": 44.0}}, "ground_state": {"method": "r²SCAN", "program": "our DFT code", "energy_above_hull_meV_per_atom": 15, "magnetic_order": "none"}, "run_times": {"this_property": ["Our DFT code, r²SCAN single point with Bader charges (12 atoms, 420 k-points): 19 s on 16 vCPUs (Intel Xeon)."]}}